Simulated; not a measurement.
{"material": "amorphous Ti₀.₆Zr₀.₄O₂ on monolayer MoTe₂", "family": "amorphous insulators on monolayer channels", "design": {"channel": "MoTe2", "host": "Ti", "guest": "Zr", "share": 0.4, "nitrogen": 0}, "what": "one periodic stack of amorphous Ti₀.₆Zr₀.₄O₂ and monolayer MoTe₂, with two interfaces", "formula": "Mo12Ti28Zr19H8O98Te24", "method": "A stack is periodic, with one perfect trigonal prismatic sheet of 12 formula units between the two faces of a film of the insulator. The film was melted and quenched alone by the learned potential PET-MAD, with every mass set to 25 u, and four hydrogens on each face, which extra anions balance (two H₂O in an oxide). Restraints kept it within 21 Å, the anions apart, and each hydrogen on an anion near its face. That potential, with D3's dispersion, laid the sheet on the film and set the stack's height. Then r²SCAN+rVV10 relaxed its atoms for up to about eight steps at Γ, and r²SCAN at one other k-point lined up the sheet and the film's middle by the potentials at their atoms. The insulator's edges are medians over 6 cells of the glass alone, which PET-MAD quenched and r²SCAN relaxed. They are from PBE0 with 1/ε∞ of exact exchange, in one snapshot of PET-MAD's zero-point and 300 K vibrations. The sheet is cut from the 2H crystal, as r²SCAN+rVV10 relaxes that. Its edges are the free sheet's in HSE06, each moved as spin–orbit coupling moves r²SCAN's. The code is our DFT code, but for the crystal, the spin–orbit shifts and the glass's ε∞, which are VASP's.", "check_against_measurements": {"summary": "This method failed its check, against 20 barriers for holes by photoemission on MoS₂ and WS₂ of one or more layers. A change of insulator was 1.31 eV off (root mean square), where 0.5 was allowed and predicting no change gives 1.28. The values were 1.0 eV off, and the worst, one each of TiO₂ and ZnO, 2.5 eV. Three changes of channel on silica were 0.95 eV off, against 0.57. Six conduction edges by internal photoemission were from 0.4 eV too low to 1.4 eV too high. These figures are from before hydrogen was tethered to the anions in the melt. The channel's gap, which the barrier for electrons subtracts, is unchecked, as are the density, the permittivity and the bonds.", "properties": {}}, "caveats": ["The barriers rest on the dipoles of the film's faces, which the potential and the assumed amount of hydrogen set, and the standard errors leave that out. The potential feels no long-range field, and nothing keeps a film unpolarised. So a stack's barriers are for the film's middle, between faces whose own can differ by 2 eV. An insulator that is grown on a sheet may meet it quite differently, and its screening of the sheet's gap isn't included.", "A stack has a gap if r²SCAN gives it over 0.3 eV at its one k-point. The others are averaged in, and the mean is unsound if they are the majority.", "By our own rule, a cell is partly crystallised if its cations' strongest Bragg peak is over half a perfect crystal's. Glassy ones have 0.15 to 0.4 of it, and some lie between.", "The hybrid's gaps of these glasses can miss those of real films by about 2 eV either way. Silica's is 9.9 eV against a measured 8.9 (Afanas'ev and Stesmans, 2000).", "The quick quench leaves defects in some films, such as molecules of water, or silicon with under four anions."], "this_stack": {"electron_barrier_ev": 0.272, "hole_barrier_ev": 3.323, "r2scan_gap_at_one_k_point_ev": 1.043}, "mean_of_all_stacks": {"electron_barrier_ev": 0.27, "hole_barrier_ev": 3.325, "percent_with_a_gap": 100.0}, "partly_crystallised": false, "strongest_bragg_peak_of_the_cations": 0.247, "closest_pair_across_without_hydrogen": {"atoms": "Te–O", "angstrom": 3.16}, "hydrogens_on_no_anion": 0, "oxygens_with_two_or_more_hydrogens": 1, "quench_ps": 15.0, "structure_from_learned_potential": {"lattice_angstrom": [[12.271, 0.0, 0.0], [-6.135, 10.627, 0.0], [0.0, 0.0, 23.495]], "sites_fractional": [["Mo", 0.1608, 0.6542, 0.0566], ["Te", 0.8281, 0.3192, 0.9783], ["Te", 0.8264, 0.3198, 0.1317], ["Mo", 0.3277, 0.9866, 0.056], ["Te", 0.9941, 0.653, 0.9787], ["Te", 0.9912, 0.6538, 0.1313], ["Mo", 0.1601, 0.1536, 0.0564], ["Te", 0.8266, 0.8199, 0.9783], ["Te", 0.8283, 0.8215, 0.13], ["Mo", 0.3278, 0.486, 0.057], ["Te", 0.994, 0.1533, 0.9795], ["Te", 0.9925, 0.1522, 0.133], ["Mo", 0.4946, 0.8219, 0.057], ["Te", 0.161, 0.4872, 0.9818], ["Te", 0.1605, 0.4859, 0.1329], ["Mo", 0.4938, 0.3199, 0.0548], ["Te", 0.1619, 0.9884, 0.9792], ["Te", 0.16, 0.9862, 0.1321], ["Mo", 0.6615, 0.6526, 0.0551], ["Te", 0.3257, 0.32, 0.9793], ["Te", 0.3281, 0.3191, 0.1326], ["Mo", 0.8265, 0.9875, 0.055], ["Te", 0.4933, 0.6549, 0.9818], ["Te", 0.4969, 0.6541, 0.1326], ["Mo", 0.6612, 0.1533, 0.055], ["Te", 0.3278, 0.8196, 0.9799], ["Te", 0.3274, 0.8207, 0.1335], ["Mo", 0.8265, 0.4856, 0.0545], ["Te", 0.4938, 0.1524, 0.9787], ["Te", 0.495, 0.1542, 0.1317], ["Mo", 0.9944, 0.821, 0.0545], ["Te", 0.6598, 0.4858, 0.9777], ["Te", 0.6602, 0.4851, 0.1307], ["Mo", 0.993, 0.3189, 0.0565], ["Te", 0.6593, 0.9854, 0.9784], ["Te", 0.6621, 0.9888, 0.1324], ["O", 0.2455, 0.3724, 0.4147], ["O", 0.606, 0.5517, 0.6204], ["O", 0.1302, 0.4048, 0.3128], ["O", 0.4341, 0.0301, 0.5884], ["O", 0.4544, 0.3048, 0.4242], ["O", 0.9236, 0.2469, 0.4482], ["Ti", 0.6705, 0.147, 0.7937], ["O", 0.6831, 0.6328, 0.3416], ["O", 0.343, 0.7452, 0.7395], ["O", 0.1844, 0.4581, 0.7652], ["O", 0.7609, 0.9277, 0.4559], ["Ti", 0.2903, 0.2694, 0.6172], ["O", 0.4342, 0.5397, 0.7582], ["Zr", 0.0228, 0.7927, 0.379], ["O", 0.9175, 0.2734, 0.6945], ["Zr", 0.2918, 0.535, 0.5663], ["Ti", 0.9158, 0.4235, 0.7056], ["O", 0.0819, 0.5511, 0.6862], ["Zr", 0.8118, 0.9403, 0.5397], ["O", 0.7357, 0.081, 0.3797], ["O", 0.3848, 0.4361, 0.5982], ["O", 0.1537, 0.5937, 0.5701], ["O", 0.4127, 0.7906, 0.6044], ["O", 0.602, 0.9415, 0.6763], ["O", 0.6777, 0.4175, 0.3421], ["Zr", 0.6796, 0.756, 0.2781], ["O", 0.108, 0.8414, 0.465], ["O", 0.2923, 0.6152, 0.4878], ["O", 0.4974, 0.7054, 0.2748], ["O", 0.0784, 0.1922, 0.7554], ["O", 0.2436, 0.6886, 0.2852], ["Ti", 0.9791, 0.2505, 0.5289], ["O", 0.305, 0.5449, 0.6557], ["O", 0.8569, 0.2193, 0.2806], ["O", 0.9499, 0.4223, 0.7784], ["O", 0.7241, 0.3188, 0.4605], ["Zr", 0.6235, 0.6411, 0.7833], ["Zr", 0.4688, 0.9172, 0.5392], ["O", 0.6911, 0.1846, 0.6073], ["O", 0.1398, 0.3575, 0.5469], ["O", 0.8802, 0.4846, 0.6263], ["Ti", 0.238, 0.5835, 0.7147], ["O", 0.5035, 0.2506, 0.7359], ["O", 0.542, 0.248, 0.531], ["Ti", 0.0855, 0.9732, 0.4878], ["O", 0.0841, 0.5012, 0.4324], ["O", 0.125, 0.1835, 0.6326], ["Ti", 0.0517, 0.0891, 0.6963], ["Zr", 0.3192, 0.9272, 0.4109], ["O", 0.8573, 0.7104, 0.4258], ["O", 0.0299, 0.5205, 0.2538], ["O", 0.995, 0.9416, 0.4189], ["O", 0.3188, 0.8303, 0.4843], ["O", 0.3011, 0.5918, 0.366], ["O", 0.756, 0.6594, 0.2404], ["O", 0.9556, 0.1003, 0.3545], ["O", 0.1485, 0.7814, 0.6521], ["O", 0.9692, 0.0965, 0.4948], ["Ti", 0.5558, 0.1835, 0.4584], ["Ti", 0.798, 0.0327, 0.3021], ["O", 0.2219, 0.2305, 0.3142], ["O", 0.682, 0.5281, 0.8198], ["O", 0.2033, 0.9638, 0.365], ["O", 0.5336, 0.9843, 0.7933], ["O", 0.6314, 0.9157, 0.5567], ["Ti", 0.7809, 0.5695, 0.2953], ["Zr", 0.2082, 0.9606, 0.6518], ["O", 0.4718, 0.4984, 0.8695], ["Zr", 0.705, 0.7464, 0.4191], ["O", 0.5508, 0.6944, 0.6833], ["O", 0.7199, 0.7261, 0.512], ["O", 0.6628, 0.281, 0.8215], ["O", 0.9344, 0.5615, 0.4668], ["O", 0.7817, 0.457, 0.7244], ["O", 0.7332, 0.5171, 0.5427], ["O", 0.359, 0.0634, 0.4753], ["O", 0.3893, 0.9924, 0.6967], ["Ti", 0.4638, 0.9071, 0.726], ["Zr", 0.1366, 0.6616, 0.4846], ["O", 0.432, 0.8779, 0.3588], ["O", 0.2067, 0.0733, 0.7214], ["Ti", 0.387, 0.7298, 0.3171], ["Ti", 0.4705, 0.5227, 0.6738], ["O", 0.6718, 0.1682, 0.7157], ["Ti", 0.7718, 0.3262, 0.306], ["O", 0.3126, 0.2407, 0.5363], ["Ti", 0.9042, 0.4009, 0.4442], ["Ti", 0.3426, 0.2252, 0.7446], ["Zr", 0.5395, 0.169, 0.6576], ["O", 0.6321, 0.3504, 0.6302], ["O", 0.3645, 0.1684, 0.632], ["O", 0.1936, 0.9953, 0.5649], ["O", 0.5196, 0.698, 0.4262], ["O", 0.8804, 0.0205, 0.6898], ["O", 0.4856, 0.0948, 0.388], ["O", 0.817, 0.9365, 0.2497], ["Zr", 0.7783, 0.1054, 0.6585], ["Zr", 0.3139, 0.4426, 0.823], ["O", 0.4381, 0.4642, 0.3416], ["Zr", 0.5711, 0.5525, 0.5353], ["Zr", 0.9972, 0.2852, 0.7859], ["O", 0.1886, 0.1361, 0.4413], ["Zr", 0.7375, 0.3469, 0.5579], ["O", 0.8508, 0.6839, 0.644], ["O", 0.0156, 0.9102, 0.3078], ["O", 0.157, 0.7262, 0.392], ["O", 0.3201, 0.5933, 0.8657], ["Ti", 0.3669, 0.5673, 0.436], ["O", 0.4962, 0.658, 0.5644], ["Ti", 0.8759, 0.0856, 0.4234], ["O", 0.7493, 0.8425, 0.6165], ["Zr", 0.1064, 0.5452, 0.3436], ["O", 0.9051, 0.3555, 0.5317], ["O", 0.393, 0.4692, 0.4932], ["Ti", 0.0532, 0.6306, 0.6159], ["O", 0.6056, 0.7542, 0.8382], ["O", 0.6274, 0.1839, 0.3017], ["O", 0.6038, 0.5004, 0.7167], ["O", 0.3443, 0.3393, 0.6925], ["Ti", 0.3187, 0.2944, 0.4604], ["O", 0.0236, 0.9245, 0.6675], ["O", 0.8698, 0.1215, 0.5821], ["Ti", 0.7261, 0.5198, 0.6564], ["O", 0.7383, 0.8643, 0.3485], ["Zr", 0.8735, 0.6798, 0.5093], ["Ti", 0.5875, 0.0432, 0.3455], ["O", 0.9014, 0.4057, 0.3617], ["O", 0.5797, 0.0616, 0.4836], ["O", 0.0279, 0.6968, 0.551], ["Ti", 0.5625, 0.452, 0.379], ["O", 0.8193, 0.1592, 0.81], ["O", 0.6324, 0.9754, 0.285], ["O", 0.6127, 0.5441, 0.4437], ["Ti", 0.6503, 0.3983, 0.7758], ["O", 0.1135, 0.324, 0.8583], ["Ti", 0.3638, 0.1167, 0.5472], ["O", 0.9386, 0.65, 0.3222], ["O", 0.7974, 0.4426, 0.2523], ["O", 0.9473, 0.8792, 0.5323], ["Ti", 0.2606, 0.3847, 0.3369], ["O", 0.7797, 0.7674, 0.7409], ["Ti", 0.8465, 0.8231, 0.6725], ["Ti", 0.5607, 0.7919, 0.62], ["O", 0.3289, 0.2813, 0.8107], ["Zr", 0.1159, 0.0737, 0.3582], ["H", 0.0921, 0.5992, 0.2372], ["H", 0.9455, 0.9008, 0.285], ["H", 0.9476, 0.2711, 0.2869], ["H", 0.9432, 0.5047, 0.2458], ["H", 0.1049, 0.3747, 0.8877], ["H", 0.5265, 0.7491, 0.8474], ["H", 0.2716, 0.6281, 0.8501], ["H", 0.5073, 0.5806, 0.8864]]}, "structure_after_r2scan": {"lattice_angstrom": [[12.271, 0.0, 0.0], [-6.135, 10.627, 0.0], [0.0, 0.0, 23.495]], "sites_fractional": [["Mo", 0.1799, 0.6634, 0.0568], ["Te", 0.846, 0.3269, 0.9776], ["Te", 0.8423, 0.3266, 0.1319], ["Mo", 0.344, 0.9935, 0.0551], ["Te", 0.0129, 0.6614, 0.9788], ["Te", 0.0089, 0.6622, 0.1304], ["Mo", 0.1789, 0.1622, 0.0554], ["Te", 0.8453, 0.8284, 0.9769], ["Te", 0.8471, 0.828, 0.1304], ["Mo", 0.3451, 0.4932, 0.0568], ["Te", 0.0091, 0.1592, 0.98], ["Te", 0.0096, 0.158, 0.1326], ["Mo", 0.5111, 0.8319, 0.0568], ["Te", 0.1759, 0.4934, 0.9829], ["Te", 0.1784, 0.4937, 0.1329], ["Mo", 0.5093, 0.328, 0.0533], ["Te", 0.1797, 0.997, 0.978], ["Te", 0.1781, 0.9948, 0.1316], ["Mo", 0.683, 0.6611, 0.0544], ["Te", 0.3422, 0.3293, 0.9777], ["Te", 0.3457, 0.327, 0.1325], ["Mo", 0.8421, 0.9919, 0.0552], ["Te", 0.5126, 0.6646, 0.9829], ["Te", 0.5175, 0.6638, 0.1315], ["Mo", 0.6788, 0.162, 0.0544], ["Te", 0.3445, 0.8275, 0.9788], ["Te", 0.3449, 0.8301, 0.1338], ["Mo", 0.8433, 0.4918, 0.0542], ["Te", 0.5105, 0.1601, 0.9778], ["Te", 0.5114, 0.1625, 0.1306], ["Mo", 0.0124, 0.8304, 0.0538], ["Te", 0.6784, 0.4936, 0.9765], ["Te", 0.6763, 0.491, 0.1299], ["Mo", 0.0082, 0.3252, 0.057], ["Te", 0.6766, 0.9941, 0.9783], ["Te", 0.679, 0.9975, 0.1323], ["O", 0.2393, 0.3705, 0.4155], ["O", 0.6006, 0.5466, 0.6202], ["O", 0.1211, 0.3996, 0.3158], ["O", 0.4312, 0.0275, 0.589], ["O", 0.4483, 0.3033, 0.426], ["O", 0.9165, 0.2449, 0.449], ["Ti", 0.6668, 0.1476, 0.7948], ["O", 0.6763, 0.627, 0.343], ["O", 0.3421, 0.7446, 0.7381], ["O", 0.1804, 0.4535, 0.7635], ["O", 0.7563, 0.9232, 0.4558], ["Ti", 0.2841, 0.2642, 0.6173], ["O", 0.4228, 0.5368, 0.7531], ["Zr", 0.017, 0.7863, 0.3801], ["O", 0.9141, 0.2731, 0.6953], ["Zr", 0.2873, 0.5302, 0.5655], ["Ti", 0.9141, 0.4241, 0.7069], ["O", 0.0809, 0.55, 0.6869], ["Zr", 0.8081, 0.9374, 0.5398], ["O", 0.725, 0.0757, 0.3809], ["O", 0.3794, 0.4306, 0.5975], ["O", 0.1506, 0.5901, 0.5702], ["O", 0.4108, 0.7901, 0.6056], ["O", 0.6004, 0.9405, 0.6767], ["O", 0.6695, 0.4114, 0.3433], ["Zr", 0.6717, 0.7482, 0.2777], ["O", 0.1085, 0.8396, 0.4655], ["O", 0.2876, 0.6117, 0.4876], ["O", 0.4902, 0.6991, 0.2763], ["O", 0.0768, 0.1914, 0.7566], ["O", 0.2353, 0.6817, 0.2852], ["Ti", 0.9731, 0.2464, 0.5294], ["O", 0.3012, 0.5419, 0.6543], ["O", 0.8495, 0.2135, 0.2832], ["O", 0.9489, 0.4225, 0.7794], ["O", 0.7206, 0.3168, 0.4616], ["Zr", 0.6116, 0.6439, 0.7804], ["Zr", 0.4648, 0.913, 0.54], ["O", 0.6885, 0.1825, 0.6081], ["O", 0.1361, 0.3522, 0.5466], ["O", 0.8792, 0.4843, 0.6264], ["Ti", 0.2378, 0.5825, 0.7144], ["O", 0.5005, 0.249, 0.7354], ["O", 0.5382, 0.2453, 0.5325], ["Ti", 0.0841, 0.9696, 0.4887], ["O", 0.0787, 0.498, 0.4326], ["O", 0.1187, 0.1763, 0.6333], ["Ti", 0.0497, 0.0863, 0.6986], ["Zr", 0.3135, 0.9238, 0.4112], ["O", 0.8534, 0.7075, 0.4283], ["O", 0.0225, 0.5123, 0.2541], ["O", 0.9922, 0.9358, 0.4204], ["O", 0.3161, 0.8275, 0.4842], ["O", 0.2949, 0.5902, 0.3668], ["O", 0.7509, 0.6531, 0.2426], ["O", 0.9463, 0.0924, 0.3562], ["O", 0.1469, 0.7793, 0.6523], ["O", 0.9613, 0.0941, 0.4941], ["Ti", 0.5535, 0.1816, 0.4596], ["Ti", 0.7908, 0.0243, 0.3021], ["O", 0.2133, 0.2257, 0.3164], ["O", 0.6788, 0.5312, 0.8177], ["O", 0.1975, 0.9598, 0.3656], ["O", 0.5278, 0.9865, 0.7945], ["O", 0.6274, 0.9112, 0.5558], ["Ti", 0.7748, 0.562, 0.2964], ["Zr", 0.2077, 0.9588, 0.6536], ["O", 0.4922, 0.5474, 0.8566], ["Zr", 0.7004, 0.7424, 0.4196], ["O", 0.5511, 0.6922, 0.6827], ["O", 0.716, 0.7236, 0.5132], ["O", 0.6613, 0.283, 0.8206], ["O", 0.9311, 0.5602, 0.4681], ["O", 0.7835, 0.4635, 0.7247], ["O", 0.7274, 0.5122, 0.5426], ["O", 0.354, 0.0603, 0.476], ["O", 0.3883, 0.9908, 0.6967], ["Ti", 0.464, 0.9069, 0.7274], ["Zr", 0.1334, 0.6595, 0.4851], ["O", 0.424, 0.8751, 0.3577], ["O", 0.2076, 0.0744, 0.7233], ["Ti", 0.3799, 0.7256, 0.3168], ["Ti", 0.4636, 0.5185, 0.6721], ["O", 0.6689, 0.1666, 0.7165], ["Ti", 0.7654, 0.3187, 0.3062], ["O", 0.3073, 0.2364, 0.5364], ["Ti", 0.901, 0.3996, 0.4443], ["Ti", 0.3427, 0.2274, 0.7463], ["Zr", 0.5372, 0.1678, 0.6587], ["O", 0.6326, 0.3501, 0.6318], ["O", 0.3621, 0.1667, 0.632], ["O", 0.191, 0.9927, 0.5666], ["O", 0.5152, 0.6938, 0.4265], ["O", 0.8788, 0.0188, 0.6906], ["O", 0.4821, 0.0915, 0.3901], ["O", 0.8101, 0.9284, 0.2506], ["Zr", 0.7767, 0.1041, 0.6601], ["Zr", 0.3109, 0.45, 0.822], ["O", 0.4311, 0.461, 0.3428], ["Zr", 0.5674, 0.5493, 0.5354], ["Zr", 0.994, 0.2837, 0.7875], ["O", 0.1824, 0.132, 0.4414], ["Zr", 0.7355, 0.3446, 0.5592], ["O", 0.8461, 0.6827, 0.6379], ["O", 0.0055, 0.9005, 0.31], ["O", 0.1526, 0.7228, 0.3925], ["O", 0.312, 0.5964, 0.8634], ["Ti", 0.3618, 0.5638, 0.4356], ["O", 0.4912, 0.6537, 0.5659], ["Ti", 0.865, 0.0831, 0.4235], ["O", 0.7472, 0.8432, 0.6171], ["Zr", 0.0994, 0.5429, 0.3431], ["O", 0.9019, 0.3531, 0.5329], ["O", 0.3881, 0.4663, 0.4935], ["Ti", 0.0518, 0.6283, 0.6162], ["O", 0.6056, 0.7914, 0.8101], ["O", 0.6187, 0.1786, 0.3011], ["O", 0.5972, 0.4978, 0.7165], ["O", 0.3404, 0.3355, 0.6916], ["Ti", 0.3122, 0.2912, 0.461], ["O", 0.0231, 0.9208, 0.6712], ["O", 0.8661, 0.1189, 0.5829], ["Ti", 0.7236, 0.5198, 0.6569], ["O", 0.7301, 0.8576, 0.3485], ["Zr", 0.8698, 0.6765, 0.5119], ["Ti", 0.5795, 0.0381, 0.3443], ["O", 0.894, 0.4018, 0.3628], ["O", 0.5786, 0.0623, 0.4866], ["O", 0.0276, 0.6964, 0.5514], ["Ti", 0.5576, 0.4506, 0.3794], ["O", 0.8163, 0.1587, 0.8095], ["O", 0.6268, 0.9705, 0.2849], ["O", 0.6086, 0.5412, 0.4448], ["Ti", 0.6492, 0.403, 0.776], ["O", 0.1152, 0.3282, 0.8578], ["Ti", 0.3623, 0.1143, 0.5478], ["O", 0.9322, 0.6413, 0.325], ["O", 0.7901, 0.4358, 0.2537], ["O", 0.9455, 0.8784, 0.533], ["Ti", 0.2533, 0.3805, 0.3374], ["O", 0.7814, 0.7588, 0.739], ["Ti", 0.8459, 0.8204, 0.6723], ["Ti", 0.5597, 0.7905, 0.6204], ["O", 0.337, 0.2953, 0.8111], ["Zr", 0.1078, 0.0665, 0.3589], ["H", 0.087, 0.5854, 0.2341], ["H", 0.9398, 0.8902, 0.2838], ["H", 0.9408, 0.2658, 0.2878], ["H", 0.9376, 0.4981, 0.2444], ["H", 0.1062, 0.3697, 0.8912], ["H", 0.5403, 0.7963, 0.8307], ["H", 0.2446, 0.6148, 0.8621], ["H", 0.4966, 0.6084, 0.8842]]}, "definitions": "The barrier for holes is the channel's valence edge less the insulator's, and that for electrons is the insulator's conduction edge less the channel's. By our own rule, the glass's valence edge passes over one filled level for every 20 anions, which in oxides usually puts it 0.2 to 0.7 eV under the highest, and with nitrogen can put it further. Its conduction edge passes over up to as many empty levels that are spread over fewer than ten atoms.", "run_times": ["r²SCAN and HSE06 on the channel in our DFT code, 2 runs (3 to 12 atoms): 17 to 235 s each on 16 vCPUs (AMD EPYC, Intel Xeon).", "melt, quench and vibrations of the glass with PET-MAD, 6 runs (105 atoms): 2,243 to 2,755 s each on 4 vCPUs (AMD EPYC).", "r²SCAN relaxation of the glass in our DFT code, 6 runs (105 atoms): 144 to 437 s each on 16 vCPUs (AMD EPYC, Intel Xeon).", "levels of the glass in our DFT code, once with HSE06 and twice with dielectric-dependent PBE0, 6 runs (105 atoms): 324 to 544 s each on 16 vCPUs (AMD EPYC, Intel Xeon).", "melt and quench of the film with PET-MAD, 16 runs (153 atoms): 1,922 to 3,632 s each on 4 vCPUs (AMD EPYC, Intel Xeon).", "relaxation of the sheet on the film with PET-MAD and D3, 16 runs (189 atoms): 472 to 1,123 s each on 4 vCPUs (AMD EPYC).", "r²SCAN+rVV10 relaxation of the stack in our DFT code, 16 runs (189 atoms): 152 to 613 s each on 16 vCPUs (AMD EPYC, Intel Xeon)."]}